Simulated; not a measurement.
{"formula": "La4N2TeSe2", "space_group": "C2/m", "property": "band gap", "method": {"name": "HSE06, without phonons or spin–orbit coupling, but for the values that name the coupling", "program": "dft", "known_error": "In our tests on 150 semiconductors to which it gave 1 to 4 eV, HSE06 missed the measured gap by 0.3 eV on average, and was up to about 1 eV too narrow in ionic ones."}, "notes": ["The change that spin–orbit coupling makes to the gap is from HSE06 made self-consistent with it.", "In our tests on 16 gaps under 4 eV, HSE06 with the coupling was 0.2 eV narrower than measured on average, and it can be 1 eV narrower in an ionic crystal.", "Coordinates of k are in the reciprocal axes of the conventional cell."], "structure": {"cell": {"a": 16.632, "b": 4.073, "c": 8.637, "beta": 119.39}, "sites": [["La", "4i", 0.2297, 0, 0.3081], ["La", "4i", 0.474, 0, 0.6875], ["N", "4i", 0.3267, 0, 0.6183], ["Te", "2a", 0, 0, 0], ["Se", "4i", 0.117, 0, 0.6704]], "relaxed_in": "r²SCAN+rVV10", "starting_structure": "a calculated one from the Alexandria database"}, "values": {"band_gap_eV": 1.61, "gap_type": "indirect", "valence_top_at": "zone-boundary point k = (1, 0, −0.5)", "conduction_bottom_at": "zone-boundary point k = (1, 0, 0)", "least_direct_gap_eV": 1.74, "least_direct_gap_at": "Γ", "band_gap_with_spin_orbit_eV": 1.55, "least_direct_gap_with_spin_orbit_eV": 1.63}, "ground_state": {"method": "r²SCAN+rVV10", "program": "dft", "energy_above_hull_meV_per_atom": 102, "band_gap_eV": 1.22, "band_gap_with_spin_orbit_eV": 1.18, "magnetic_order": "none"}, "run_times": {"this_property": ["HSE06 single point with band energies, 2 runs (9 atoms): 10 s (16 k-points, bands at 1 k-point) and 28 s (80 k-points, bands at 4 k-points) on 16 vCPUs (AMD EPYC).", "HSE06+SOC single point with band energies (9 atoms, 16 k-points, bands at 1 k-point): 52 s on 16 vCPUs (AMD EPYC).", "Together these used 24 vCPU-minutes."]}}